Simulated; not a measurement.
{"series": "Core levels after adsorption of compounds of Ru on bare Ru(0001)", "what_changes": "the ligands", "about": "These values are gathered from the members' own records, and the series may have further members that aren't given here. A pair of members is compared in the methods that have both. The methods disagree on it if two put it in opposite orders, each by more than any stated margin, and it's otherwise too close to tell if one is within that margin. Signs are counted likewise. A percentage is null where the mean size is within the margin. Agreement between methods doesn't show that they're right.", "quantities": [{"quantity": "Ru 3d5/2 binding energy from the Fermi level, in eV", "methods_and_checks": ["Plane-wave PAW DFT in VASP 6.6.1, as the difference of total energies with and without a core hole, corrected on a surface for the hole's periodic images. Each functional takes the same structure, which r²SCAN+rVV10 in our DFT code relaxed, mostly from a learned potential's proposal. Each element's binding energies are tied to one measured line, so the functionals' agreement on their size shows little, and it's their changes between members that test them. The runs have a frozen core, and on our test molecules r²SCAN's 2p shifts of Al, Si, P and S were on average 6 to 7% larger than all-electron PySCF's, by up to 0.6 eV, and some metals' were off by as large a share or more. A small shift whose initial- and final-state parts nearly cancel can be off by a larger one. A member with unlike atoms of an element gives the sort that its note names. Unless the quantity names an element, that atom can be of another element from one member to the next, as the one that binds comes first. Outside metals each face has its own zero, its vacuum level, so a change of binding energy between faces includes that of their potentials, and spectra wouldn't show it as it stands. Members can differ in their site and coverage, and their own records have the known errors."], "members": [{"member": "RuO4", "note": "3d5/2 of Ru in RuO4, bonded to 4 O, and to Ru of the surface; its own record has a doubt; its sort is unchecked against measurements", "r²SCAN": 281.36, "RPBE": 281.19, "PBEsol": 281.17}, {"member": "RuCp2", "note": "3d5/2 of Ru in RuCp2, bonded to H and 6 C, and to 3 Ru of the surface; its own record has a doubt; its sort is unchecked against measurements", "r²SCAN": 279.91, "RPBE": 279.88, "PBEsol": 279.88}, {"member": "Ru(chd)(CO)3", "note": "3d5/2 of Ru in Ru(chd)(CO)3, bonded to 7 C, and to 2 Ru of the surface; its sort is unchecked against measurements", "r²SCAN": 280.6, "RPBE": 280.58, "PBEsol": 280.5}, {"member": "RuCpEt(CO)2", "note": "3d5/2 of Ru in RuCpEt(CO)2, bonded to 8 C; its sort is unchecked against measurements", "r²SCAN": 280.62, "RPBE": 280.58, "PBEsol": 280.54}, {"member": "Ru(dmbd)(CO)3", "note": "3d5/2 of Ru in Ru(dmbd)(CO)3, bonded to 7 C, and to 3 Ru of the surface; its sort is unchecked against measurements", "r²SCAN": 280.61, "RPBE": 280.59, "PBEsol": 280.51}, {"member": "Ru(C6H6)(chd)", "note": "3d5/2 of Ru in Ru(C6H6)(chd), bonded to 3 C, and to 4 Ru of the surface; its own record has a doubt; its sort is unchecked against measurements", "r²SCAN": 279.47, "RPBE": 279.47, "PBEsol": 279.46}, {"member": "Ru(EtCp)2", "note": "3d5/2 of Ru in Ru(EtCp)2, bonded to 7 C, and to 3 Ru of the surface; its own record has a doubt; its sort is unchecked against measurements", "r²SCAN": 279.84, "RPBE": 279.84, "PBEsol": 279.83}, {"member": "Ru(EtCp)(dmpd)", "note": "3d5/2 of Ru in Ru(EtCp)(dmpd), bonded to 6 C, and to 3 Ru of the surface; its own record has a doubt; its sort is unchecked against measurements", "r²SCAN": 279.77, "RPBE": 279.77, "PBEsol": 279.74}, {"member": "Ru(acac)3", "note": "3d5/2 of Ru in Ru(acac)3, bonded to 5 O, and to 2 Ru of the surface; its own record has a doubt; its sort is unchecked against measurements", "r²SCAN": 280.62, "RPBE": 280.52, "PBEsol": 280.54}], "agreement": {"margin": 0.1, "all methods": {"on_each_member's_sign": {"agree": 9, "disagree": 0}, "on_each_pair's_order": {"agree": 28, "disagree": 0, "too_close_to_tell": 8}}, "RPBE against r²SCAN": {"on_each_member's_sign": {"agree": 9, "disagree": 0}, "on_each_pair's_order": {"agree": 28, "disagree": 0, "too_close_to_tell": 8}, "mean_difference": -0.0422, "mean_absolute_difference_as_percent_of_the_mean_size": 0.0, "mean_absolute_difference_in_changes_between_members_as_percent_of_their_mean_size": 8.6}, "PBEsol against r²SCAN": {"on_each_member's_sign": {"agree": 9, "disagree": 0}, "on_each_pair's_order": {"agree": 28, "disagree": 0, "too_close_to_tell": 8}, "mean_difference": -0.07, "mean_absolute_difference_as_percent_of_the_mean_size": 0.0, "mean_absolute_difference_in_changes_between_members_as_percent_of_their_mean_size": 9.5}}}, {"quantity": "shift of the named atom's line from the free molecule's, in eV", "methods_and_checks": ["Plane-wave PAW DFT in VASP 6.6.1, as the difference of total energies with and without a core hole, corrected on a surface for the hole's periodic images. Each functional takes the same structure, which r²SCAN+rVV10 in our DFT code relaxed, mostly from a learned potential's proposal. Each element's binding energies are tied to one measured line, so the functionals' agreement on their size shows little, and it's their changes between members that test them. The runs have a frozen core, and on our test molecules r²SCAN's 2p shifts of Al, Si, P and S were on average 6 to 7% larger than all-electron PySCF's, by up to 0.6 eV, and some metals' were off by as large a share or more. A small shift whose initial- and final-state parts nearly cancel can be off by a larger one. A member with unlike atoms of an element gives the sort that its note names. Unless the quantity names an element, that atom can be of another element from one member to the next, as the one that binds comes first. Outside metals each face has its own zero, its vacuum level, so a change of binding energy between faces includes that of their potentials, and spectra wouldn't show it as it stands. Members can differ in their site and coverage, and their own records have the known errors."], "members": [{"member": "RuO4", "note": "3d5/2 of Ru in RuO4, bonded to 4 O, and to Ru of the surface; counted from free RuO4's Ru bonded to 4 O; its own record has a doubt; its sort is unchecked against measurements", "r²SCAN": -9.24, "RPBE": -8.82, "PBEsol": -8.5}, {"member": "RuCp2", "note": "3d5/2 of Ru in RuCp2, bonded to H and 6 C, and to 3 Ru of the surface; counted from free RuCp2's Ru bonded to 10 C; its own record has a doubt; its sort is unchecked against measurements", "r²SCAN": -0.81, "RPBE": -0.91, "PBEsol": -0.66}, {"member": "Ru(chd)(CO)3", "note": "3d5/2 of Ru in Ru(chd)(CO)3, bonded to 7 C, and to 2 Ru of the surface; counted from free Ru(chd)(CO)3's Ru bonded to 7 C; its sort is unchecked against measurements", "r²SCAN": -1.76, "RPBE": -1.78, "PBEsol": -1.56}, {"member": "RuCpEt(CO)2", "note": "3d5/2 of Ru in RuCpEt(CO)2, bonded to 8 C; counted from free RuCpEt(CO)2's Ru bonded to 8 C; its sort is unchecked against measurements", "r²SCAN": -1.61, "RPBE": -1.62, "PBEsol": -1.37}, {"member": "Ru(dmbd)(CO)3", "note": "3d5/2 of Ru in Ru(dmbd)(CO)3, bonded to 7 C, and to 3 Ru of the surface; counted from free Ru(dmbd)(CO)3's Ru bonded to 7 C; its sort is unchecked against measurements", "r²SCAN": -1.75, "RPBE": -1.75, "PBEsol": -1.54}, {"member": "Ru(C6H6)(chd)", "note": "3d5/2 of Ru in Ru(C6H6)(chd), bonded to 3 C, and to 4 Ru of the surface; counted from free Ru(C6H6)(chd)'s Ru bonded to 10 C; its own record has a doubt; its sort is unchecked against measurements", "r²SCAN": -0.82, "RPBE": -0.95, "PBEsol": -0.7}, {"member": "Ru(EtCp)2", "note": "3d5/2 of Ru in Ru(EtCp)2, bonded to 7 C, and to 3 Ru of the surface; counted from free Ru(EtCp)2's Ru bonded to 10 C; its own record has a doubt; its sort is unchecked against measurements", "r²SCAN": -0.59, "RPBE": -0.67, "PBEsol": -0.42}, {"member": "Ru(EtCp)(dmpd)", "note": "3d5/2 of Ru in Ru(EtCp)(dmpd), bonded to 6 C, and to 3 Ru of the surface; counted from free Ru(EtCp)(dmpd)'s Ru bonded to 10 C; its own record has a doubt; its sort is unchecked against measurements", "r²SCAN": -0.79, "RPBE": -0.86, "PBEsol": -0.62}], "agreement": {"margin": 0.1, "all methods": {"on_each_member's_sign": {"agree": 8, "disagree": 0}, "on_each_pair's_order": {"agree": 24, "disagree": 0, "too_close_to_tell": 4}}, "RPBE against r²SCAN": {"on_each_member's_sign": {"agree": 8, "disagree": 0}, "on_each_pair's_order": {"agree": 24, "disagree": 0, "too_close_to_tell": 4}, "mean_difference": 0.00125, "mean_absolute_difference_as_percent_of_the_mean_size": 4.8, "mean_absolute_difference_in_changes_between_members_as_percent_of_their_mean_size": 6.7}, "PBEsol against r²SCAN": {"on_each_member's_sign": {"agree": 8, "disagree": 0}, "on_each_pair's_order": {"agree": 24, "disagree": 0, "too_close_to_tell": 4}, "mean_difference": 0.25, "mean_absolute_difference_as_percent_of_the_mean_size": 11.5, "mean_absolute_difference_in_changes_between_members_as_percent_of_their_mean_size": 7.2}}}, {"quantity": "O 1s binding energy from the Fermi level, in eV", "methods_and_checks": ["Plane-wave PAW DFT in VASP 6.6.1, as the difference of total energies with and without a core hole, corrected on a surface for the hole's periodic images. Each functional takes the same structure, which r²SCAN+rVV10 in our DFT code relaxed, mostly from a learned potential's proposal. Each element's binding energies are tied to one measured line, so the functionals' agreement on their size shows little, and it's their changes between members that test them. The runs have a frozen core, and on our test molecules r²SCAN's 2p shifts of Al, Si, P and S were on average 6 to 7% larger than all-electron PySCF's, by up to 0.6 eV, and some metals' were off by as large a share or more. A small shift whose initial- and final-state parts nearly cancel can be off by a larger one. A member with unlike atoms of an element gives the sort that its note names. Unless the quantity names an element, that atom can be of another element from one member to the next, as the one that binds comes first. Outside metals each face has its own zero, its vacuum level, so a change of binding energy between faces includes that of their potentials, and spectra wouldn't show it as it stands. Members can differ in their site and coverage, and their own records have the known errors."], "members": [{"member": "RuO4", "note": "1s of O in RuO4, bonded to Ru, and to 3 Ru of the surface; its own record has a doubt; its sort is unchecked against measurements", "r²SCAN": 530.39, "RPBE": 530.49, "PBEsol": 530.74}, {"member": "Ru(chd)(CO)3", "note": "1s of O in Ru(chd)(CO)3, bonded to C, and to Ru of the surface; its sort is unchecked against measurements", "r²SCAN": 530.87, "RPBE": 530.89, "PBEsol": 531.03}, {"member": "RuCpEt(CO)2", "note": "1s of O in RuCpEt(CO)2, bonded to C, and to Ru of the surface; its sort is unchecked against measurements", "r²SCAN": 530.85, "RPBE": 530.85, "PBEsol": 531.0}, {"member": "Ru(dmbd)(CO)3", "note": "1s of O in Ru(dmbd)(CO)3, bonded to C, and to Ru of the surface; its sort is unchecked against measurements", "r²SCAN": 530.9, "RPBE": 530.9, "PBEsol": 531.06}, {"member": "Ru(acac)3", "note": "1s of O in Ru(acac)3, bonded to C and Ru, and to Ru of the surface; the mean of 1 at 531.17 and 2 at 531.95 in r²SCAN; its own record has a doubt; its sort is unchecked against measurements", "r²SCAN": 531.69, "RPBE": 531.69, "PBEsol": 531.88}], "agreement": {"margin": 0.1, "all methods": {"on_each_member's_sign": {"agree": 5, "disagree": 0}, "on_each_pair's_order": {"agree": 7, "disagree": 0, "too_close_to_tell": 3}}, "RPBE against r²SCAN": {"on_each_member's_sign": {"agree": 5, "disagree": 0}, "on_each_pair's_order": {"agree": 7, "disagree": 0, "too_close_to_tell": 3}, "mean_difference": 0.024, "mean_absolute_difference_as_percent_of_the_mean_size": 0.0, "mean_absolute_difference_in_changes_between_members_as_percent_of_their_mean_size": 8.3}, "PBEsol against r²SCAN": {"on_each_member's_sign": {"agree": 5, "disagree": 0}, "on_each_pair's_order": {"agree": 7, "disagree": 0, "too_close_to_tell": 3}, "mean_difference": 0.202, "mean_absolute_difference_as_percent_of_the_mean_size": 0.0, "mean_absolute_difference_in_changes_between_members_as_percent_of_their_mean_size": 16.2}}}, {"quantity": "shift from the substrate's own line, of a surface atom that the species has changed, in eV", "methods_and_checks": ["Plane-wave PAW DFT in VASP 6.6.1, as the difference of total energies with and without a core hole, corrected on a surface for the hole's periodic images. Each functional takes the same structure, which r²SCAN+rVV10 in our DFT code relaxed, mostly from a learned potential's proposal. Each element's binding energies are tied to one measured line, so the functionals' agreement on their size shows little, and it's their changes between members that test them. The runs have a frozen core, and on our test molecules r²SCAN's 2p shifts of Al, Si, P and S were on average 6 to 7% larger than all-electron PySCF's, by up to 0.6 eV, and some metals' were off by as large a share or more. A small shift whose initial- and final-state parts nearly cancel can be off by a larger one. A member with unlike atoms of an element gives the sort that its note names. Unless the quantity names an element, that atom can be of another element from one member to the next, as the one that binds comes first. Outside metals each face has its own zero, its vacuum level, so a change of binding energy between faces includes that of their potentials, and spectra wouldn't show it as it stands. Members can differ in their site and coverage, and their own records have the known errors."], "members": [{"member": "RuO4", "note": "3d5/2 of surface Ru bonded to 9 Ru, and to 2 O of the species; its own record has a doubt; its sort is unchecked against measurements", "r²SCAN": 0.24, "RPBE": 0.23, "PBEsol": 0.23}, {"member": "RuCp2", "note": "3d5/2 of surface Ru bonded to 9 Ru, and to C and Ru of the species; its own record has a doubt; its sort is unchecked against measurements", "r²SCAN": -0.16, "RPBE": -0.14, "PBEsol": -0.13}, {"member": "Ru(chd)(CO)3", "note": "3d5/2 of surface Ru bonded to 9 Ru, and to O and C of the species; its sort is unchecked against measurements", "r²SCAN": -0.06, "RPBE": -0.06, "PBEsol": -0.05}, {"member": "RuCpEt(CO)2", "note": "3d5/2 of surface Ru bonded to 9 Ru, and to C of the species; its sort is unchecked against measurements", "r²SCAN": -0.3, "RPBE": -0.28, "PBEsol": -0.26}, {"member": "Ru(dmbd)(CO)3", "note": "3d5/2 of surface Ru bonded to 9 Ru, and to O and C of the species; its sort is unchecked against measurements", "r²SCAN": -0.05, "RPBE": -0.05, "PBEsol": -0.04}, {"member": "Ru(C6H6)(chd)", "note": "3d5/2 of surface Ru bonded to 9 Ru, and to 2 C of the species; its own record has a doubt; its sort is unchecked against measurements", "r²SCAN": -0.35, "RPBE": -0.32, "PBEsol": -0.3}, {"member": "Ru(EtCp)2", "note": "3d5/2 of surface Ru bonded to 9 Ru, and to 2 C of the species; its own record has a doubt; its sort is unchecked against measurements", "r²SCAN": -0.25, "RPBE": -0.23, "PBEsol": -0.22}, {"member": "Ru(EtCp)(dmpd)", "note": "3d5/2 of surface Ru bonded to 9 Ru, and to C and Ru of the species; its own record has a doubt; its sort is unchecked against measurements", "r²SCAN": -0.21, "RPBE": -0.19, "PBEsol": -0.18}, {"member": "Ru(acac)3", "note": "3d5/2 of surface Ru bonded to 9 Ru, and to O of the species; its own record has a doubt; its sort is unchecked against measurements", "r²SCAN": -0.11, "RPBE": -0.09, "PBEsol": -0.07}], "agreement": {"margin": 0.1, "all methods": {"on_each_member's_sign": {"agree": 6, "disagree": 0, "too_close_to_tell": 3}, "on_each_pair's_order": {"agree": 22, "disagree": 0, "too_close_to_tell": 14}}, "RPBE against r²SCAN": {"on_each_member's_sign": {"agree": 6, "disagree": 0, "too_close_to_tell": 3}, "on_each_pair's_order": {"agree": 22, "disagree": 0, "too_close_to_tell": 14}, "mean_difference": 0.0133, "mean_absolute_difference_as_percent_of_the_mean_size": 8.1, "mean_absolute_difference_in_changes_between_members_as_percent_of_their_mean_size": 7.2}, "PBEsol against r²SCAN": {"on_each_member's_sign": {"agree": 6, "disagree": 0, "too_close_to_tell": 3}, "on_each_pair's_order": {"agree": 22, "disagree": 0, "too_close_to_tell": 14}, "mean_difference": 0.0256, "mean_absolute_difference_as_percent_of_the_mean_size": 14.5, "mean_absolute_difference_in_changes_between_members_as_percent_of_their_mean_size": 10.9}}}, {"quantity": "C 1s binding energy from the Fermi level, in eV", "methods_and_checks": ["Plane-wave PAW DFT in VASP 6.6.1, as the difference of total energies with and without a core hole, corrected on a surface for the hole's periodic images. Each functional takes the same structure, which r²SCAN+rVV10 in our DFT code relaxed, mostly from a learned potential's proposal. Each element's binding energies are tied to one measured line, so the functionals' agreement on their size shows little, and it's their changes between members that test them. The runs have a frozen core, and on our test molecules r²SCAN's 2p shifts of Al, Si, P and S were on average 6 to 7% larger than all-electron PySCF's, by up to 0.6 eV, and some metals' were off by as large a share or more. A small shift whose initial- and final-state parts nearly cancel can be off by a larger one. A member with unlike atoms of an element gives the sort that its note names. Unless the quantity names an element, that atom can be of another element from one member to the next, as the one that binds comes first. Outside metals each face has its own zero, its vacuum level, so a change of binding energy between faces includes that of their potentials, and spectra wouldn't show it as it stands. Members can differ in their site and coverage, and their own records have the known errors."], "members": [{"member": "RuCp2", "note": "1s of C in RuCp2, bonded to H, 2 C and Ru, and to Ru of the surface; its own record has a doubt; its sort is unchecked against measurements", "r²SCAN": 284.26, "RPBE": 284.31, "PBEsol": 284.44}, {"member": "Ru(chd)(CO)3", "note": "1s of C in Ru(chd)(CO)3, bonded to O and Ru, and to 3 Ru of the surface; its sort is unchecked against measurements", "r²SCAN": 285.38, "RPBE": 285.38, "PBEsol": 285.58}, {"member": "RuCpEt(CO)2", "note": "1s of C in RuCpEt(CO)2, bonded to O and Ru, and to 3 Ru of the surface; its sort is unchecked against measurements", "r²SCAN": 285.32, "RPBE": 285.32, "PBEsol": 285.52}, {"member": "Ru(dmbd)(CO)3", "note": "1s of C in Ru(dmbd)(CO)3, bonded to O and Ru, and to 3 Ru of the surface; its sort is unchecked against measurements", "r²SCAN": 285.35, "RPBE": 285.35, "PBEsol": 285.55}, {"member": "Ru(C6H6)(chd)", "note": "1s of C in Ru(C6H6)(chd), bonded to H and 2 C, and to 2 Ru of the surface; its own record has a doubt; its sort is unchecked against measurements", "r²SCAN": 284.52, "RPBE": 284.54, "PBEsol": 284.65}, {"member": "Ru(EtCp)2", "note": "1s of C in Ru(EtCp)2, bonded to H and 2 C, and to 3 Ru of the surface; its own record has a doubt; its sort is unchecked against measurements", "r²SCAN": 284.51, "RPBE": 284.54, "PBEsol": 284.65}, {"member": "Ru(EtCp)(dmpd)", "note": "1s of C in Ru(EtCp)(dmpd), bonded to 2 H and C, and to 3 Ru of the surface; its own record has a doubt; its sort is unchecked against measurements", "r²SCAN": 284.77, "RPBE": 284.82, "PBEsol": 284.92}, {"member": "Ru(acac)3", "note": "1s of C in Ru(acac)3, bonded to O and 2 C, and to Ru of the surface; the mean of 2 at 285.20 and 1 at 285.98 in r²SCAN; its own record has a doubt; its sort is unchecked against measurements", "r²SCAN": 285.46, "RPBE": 285.45, "PBEsol": 285.62}], "agreement": {"margin": 0.1, "all methods": {"on_each_member's_sign": {"agree": 8, "disagree": 0}, "on_each_pair's_order": {"agree": 21, "disagree": 0, "too_close_to_tell": 7}}, "RPBE against r²SCAN": {"on_each_member's_sign": {"agree": 8, "disagree": 0}, "on_each_pair's_order": {"agree": 22, "disagree": 0, "too_close_to_tell": 6}, "mean_difference": 0.0175, "mean_absolute_difference_as_percent_of_the_mean_size": 0.0, "mean_absolute_difference_in_changes_between_members_as_percent_of_their_mean_size": 4.9}, "PBEsol against r²SCAN": {"on_each_member's_sign": {"agree": 8, "disagree": 0}, "on_each_pair's_order": {"agree": 21, "disagree": 0, "too_close_to_tell": 7}, "mean_difference": 0.17, "mean_absolute_difference_as_percent_of_the_mean_size": 0.1, "mean_absolute_difference_in_changes_between_members_as_percent_of_their_mean_size": 6.1}}}]}